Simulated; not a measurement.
{"film": "amorphous InGaZnO₄ of low density (5.24 g/cm³)", "defect": "an oxygen vacancy", "method": "Plane-wave PAW DFT in VASP 6.6.1, with the potentials In_d, Ga_d_GW, Zn, O and H, at 450 eV, in a periodic amorphous cell of about 72 metal atoms, made self-consistent at the one k-point (¼, ¼, ¼). Each run begins with a rough one in PBEsol, which in a charged cell gives a BRMIX warning, as it starts from neutral atoms. Every run is a single point at a structure that r²SCAN relaxed in our DFT code, in a cell that a learned potential had quenched. A defect's structure is a minimum from a search about one site. It needn't be the lowest there, nor its charge the stable one. The cell has one defect for about 100 O, and a uniform background cancels any charge. Its O are matched to the perfect film's by the least movement, which also names any vacant site, and a distance from the defect is from the nearest of that site and its H. r²SCAN and LAK are meta-GGAs, and HSE06 is a screened hybrid. A shift is a core electron's binding energy, as XPS sees it, less its element's mean in the perfect cell. An initial-state shift has no hole, and is that of the depth of r²SCAN's 1s level, for the metals too. A shift with the hole comes from the cost in total energy of taking an electron from one atom's O 1s, In 3d, Ga 2p or Zn 2p shell and out of the cell, while the valence electrons relax, without spin, and the atoms and the other core electrons are held. That cost less the 1s level's depth is set against its mean over eight O, or two atoms of that metal, drawn at random from the perfect cell, and the difference is added to the initial-state shift. A defect's cell is aligned with the perfect one on the levels of the half of the atoms that lie furthest from the defect. The atoms described are any hydroxyl's O, the nearest metal to any H on metal and, where electrons are trapped, the nearby metal or pair of metals whose spheres gain most s electrons in r²SCAN. Beside an H, those must also match the metals that hold the electrons in our DFT code. If that leaves no O or no metal, the most changed one is added, which is that within 4 Å whose 1s level the defect moves most, up or down. In, Ga and Zn count as bonded to O within 2.65, 2.35 and 2.5 Å, and to H within 2.45, 2.2 and 2.25, and H to O within 1.3.", "film's_making": "The film is modelled by 8 cubic, periodic and stoichiometric cells of 168 atoms, with no surface and no hydrogen of their own. A learned potential cooled each from a melt, at 10 K/ps from 1,900 to 700 K, in a swollen box that it then released, which left it less dense, with wider voids. r²SCAN relaxed the cells to zero pressure, though a cube keeps a shear stress of about 1 GPa, and aged them: it put a vacancy (neutral, and +2) or a proton at each O, or a hydride beside each metal atom, relaxed, undid that and relaxed again, and kept any form that was over 0.04 eV lower with no O–O or metal–metal bond. A wider search can still find lower ones. A sputtered or ALD film isn't made so, and its structure may differ.", "known_errors": "An initial-state shift can have the wrong sign beside a defect: in our first 450 or so defects, r²SCAN's hole added 0.4 to 1.0 eV at a hydroxyl, and took 0.3 to 1.0 eV from a metal with trapped electrons, 0.2 ± 0.1 from a hydride's metal and 0.1 ± 0.2 from an O beside a vacancy. Beside a charged defect that was alone, with no free carriers, the shifts would be roughly 0.2 eV higher for each positive charge and lower for each negative one, which can be 100% of them, and that isn't added. The few drawn atoms leave the zero of the shifts with a hole unsure by about 0.04 eV, or 8% of a shift of 0.5 eV. In five defects' cells, a cutoff of 600 eV or four k-points moved r²SCAN's shifts by at most 0.01 eV, or 2% of their mean size. Between gases, such shifts were within about 5% of those of PySCF with all electrons, though each metal had only two or three gases. No larger cell was tried, and no second code has repeated a film.", "lab_check": "Against hydroxyls' measured O 1s shifts in eight crystalline hydroxides and oxyhydroxides, r²SCAN's were 14% (0.16 eV) off on average, mostly too small, which passes our bar of 25%. LAK's and HSE06's were 12% off. In amorphous InGaZnO₄, ZnGa₂O₄ and ZnAl₂O₄, seven separations of O 1s from a metal's line, less the same in that metal's own oxide, were 92% (0.23 eV) off in r²SCAN, which misses that bar, though the sources themselves scatter by 0.1 to 0.3 eV. The shifts of metal–metal bonds in GaSe and InSe had the right sign and were 33% too small, but are too few for a test. No shift at a vacancy or a hydride was checked.", "series": "XPS shifts: oxygen vacancies in amorphous InGaZnO₄ of low density (5.24 g/cm³)", "cell": {"name": "cell 2, site 117", "atoms_with_no_defect": "In24 Ga24 Zn24 O96", "side_Å": 13.11, "film's_density_g/cm³": 5.24}, "charge": "0", "metals_about_the_vacant_site_in_the_perfect_film": "In2Zn2", "atoms_within_4_Å_of_the_defect_or_described_below,_by_their_numbers_in_this_cell,_xyz_in_Å": "the vacant site: 0.00 0.00 0.00; In 7: 0.16 1.39 0.99; Zn 65: 1.77 -0.25 -0.50; In 4: -0.26 -1.59 1.29; Zn 54: -0.93 -0.76 -1.78; O 104: -1.31 -2.12 -0.48; O 156: 1.91 -1.72 0.76; O 74: 1.20 -0.02 -2.40; O 128: -1.26 1.00 -2.52; O 106: -1.07 2.96 0.29; O 72: -1.90 1.23 2.24; O 116: 1.98 2.48 0.60; Ga 27: 0.46 1.68 -2.89; O 147: 0.50 -1.11 3.16; O 143: 0.81 1.96 2.91; O 85: -2.09 -1.84 2.40; O 134: 3.74 0.13 -0.67; Ga 47: 2.32 -1.26 2.87; O 135: 0.06 -3.74 1.27; Ga 40: -2.63 2.67 1.30", "atoms": [{"line": "O 1s of atom 74", "is": "the most changed O within 4 Å", "neighbours_(and_how_many_O_each_metal_has)": "Ga at 1.92 Å (4 O), Ga at 1.94 Å (4 O), Zn at 2.00 Å (3 O), Zn at 2.34 Å (4 O)", "from_the_defect_Å": 2.68, "in_the_perfect_film": "Ga at 1.87 Å (4 O), Ga at 1.89 Å (4 O), Zn at 1.96 Å (4 O)", "moved_from_there_Å": 0.26, "initial-state_shift_in_r²SCAN_eV": 0.64, "of_which_the_change_from_the_perfect_film_eV": 0.52, "shift_with_the_hole_eV": {"r²SCAN": 0.46, "LAK": 0.43, "HSE06": 0.46}}, {"line": "In 3d of atom 7", "is": "a metal with a share of the trapped electrons", "neighbours": "O at 2.11, 2.12, 2.15 and 2.42 Å; nearest metal Zn at 2.73 Å", "from_the_defect_Å": 1.71, "in_the_perfect_film": "O at 2.05, 2.06, 2.06, 2.09 and 2.29 Å; nearest metal Zn at 2.96 Å", "moved_from_there_Å": 0.36, "s_electrons_gained_in_r²SCAN": 0.12, "initial-state_shift_in_r²SCAN_eV": -0.16, "of_which_the_change_from_the_perfect_film_eV": 0.2, "shift_with_the_hole_eV": {"r²SCAN": -0.7, "LAK": -0.72, "HSE06": -0.79}}], "other_atoms_within_4_Å": {"columns": "the atom (and its neighbours), its distance from the defect in Å, its initial-state shift in r²SCAN, and the change in that from the perfect film, in eV", "rows": ["Zn 65 (3 O, was 4 O) 1.85 0.87 0.72", "In 4 (5 O, was 6 O) 2.07 -0.29 0.29", "Zn 54 (4 O) 2.14 0.34 0.41", "O 104 (In3Zn) 2.54 0.23 0.39", "O 156 (In2GaZn) 2.68 -0.08 0.05", "O 128 (Ga2Zn) 2.99 -0.45 0.16", "O 106 (InGa2) 3.16 -0.18 -0.19", "O 72 (In2GaZn) 3.18 -0.16 -0.25", "O 116 (InGaZn) 3.23 -0.39 -0.34", "Ga 27 (4 O) 3.37 0.34 0.17", "O 147 (InGaZn) 3.39 -0.47 -0.06", "O 143 (In2Zn) 3.60 -1.07 -0.33", "O 85 (In2Zn2) 3.67 -0.28 0.01", "O 134 (Ga2Zn2) 3.80 0.76 0.06", "Ga 47 (5 O) 3.89 -0.14 -0.03", "O 135 (In4) 3.95 -0.36 -0.06", "Ga 40 (4 O) 3.97 -0.13 -0.19"]}, "initial-state_shifts_in_r²SCAN_of_the_cell's_95_O": {"mean_change_from_the_perfect_film_of_the_12_within_4_Å_eV": 0.0, "greatest_eV": {"here": 1.01, "at_the_same_sites_in_the_perfect_film": 0.97}, "number_over_+0.8_eV": {"here": 1, "at_the_same_sites_in_the_perfect_film": 1}}, "mean_seconds_for_one_hole_on_16_vCPUs,_with_the_last_two_starting_from_r²SCAN's_orbitals": {"the start in PBEsol": 308, "r²SCAN": 538, "LAK": 606, "HSE06": 2998}, "run_times": ["r²SCAN ground state, with core levels and field gradients, in VASP, 2 runs (167 to 168 atoms): 604 to 1,088 s each on 16 vCPUs (AMD EPYC).", "single points with a core hole in r²SCAN, then LAK, then HSE06, in VASP, 2 runs (167 atoms): 3,770 to 5,137 s each on 16 vCPUs (Intel Xeon).", "LAK ground state, with core levels and field gradients, in VASP (167 atoms): 645 s on 16 vCPUs (Intel Xeon).", "HSE06 ground state, with core levels and field gradients, in VASP (167 atoms): 2,894 s on 16 vCPUs (AMD EPYC)."]}